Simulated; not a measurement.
{"formula": "Sr3Ta2O8", "space_group": "R-3m", "property": "elastic stiffness", "method": {"name": "r²SCAN, from the stresses under strains of about 1% with the atoms relaxed, at 0 K", "program": "dft", "known_error": "In our tests of r²SCAN on semiconductors and insulators without moments, the bulk modulus was typically 6% from the measured one (167 crystals), and the shear modulus 4%, mostly too high (57)."}, "notes": ["The constants are the independent ones, in Voigt's notation, with x along a and y in the plane of a and b.", "The values leave out spin–orbit coupling.", "The remaining notes are on the crystal's structure and ground state.", "In a wide-gap oxide of Ti, V, Nb, Ta, Mo or W, the gap in r²SCAN is typically 0 to 15% below the measured edge of absorption, by our tests."], "structure": {"cell": {"a": 5.939, "c": 20.08}, "sites": [["Sr", "3a", 0, 0, 0], ["Sr", "6c", 0, 0, 0.1941], ["Ta", "6c", 0, 0, 0.4039], ["O", "6c", 0, 0, 0.3127], ["O", "18h", 0.1631, 0.8369, 0.1007]], "relaxed_in": "r²SCAN", "starting_structure": "a calculated one from the Alexandria database"}, "values": {"bulk_modulus_GPa": null, "shear_modulus_GPa": null, "young_modulus_GPa": null, "poisson_ratio": null, "elastically_stable": false, "elastic_constants_GPa": {"C11": 109, "C12": 48.1, "C13": 72.7, "C33": 224, "C44": -4.8, "C14": -0.6}, "density_g_per_cm3": 6.11}, "ground_state": {"method": "r²SCAN", "program": "dft", "energy_above_hull_meV_per_atom": 95, "magnetic_order": "none"}, "notes_on_the_results": {"notes": ["The crystal is mechanically unstable, and has no moduli: the strain ε₄ lowers its energy.", "The remaining notes are on the crystal's structure and ground state.", "Another structure of this formula, one from the Materials Project in space group C2/c, lies 27 meV per atom below the crystal."]}, "run_times": {"this_property": ["r²SCAN relaxation in a fixed cell for the elastic constants, 4 runs (13 atoms, 108 k-points, 5 steps): 10 to 12 s each on 16 vCPUs (AMD EPYC), summing to 43 s.", "r²SCAN relaxation in a fixed cell for the elastic constants (13 atoms, 108 k-points, 2 steps): 13 s on 4 vCPUs (AMD EPYC).", "Together these used 12 vCPU-minutes."]}}